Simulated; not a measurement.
{"material": "amorphous C₈₁Si₁₉ at 2.140 g/cm³", "nominal_atomic_percent": {"C": 81.0, "Si": 19.0}, "how_its_cells_were_made": "Learned potentials (NEPs) cooled 6 melts of about 100 atoms (starting temperature 4000 to 4300 K) at 35 to 150 K/ps, at the stated density. Of several coolings of each, the amorphous one of lowest energy was annealed by the learned potential PET-MAD. The amorphous ones were 4 from NEP89. VASP, in r²SCAN+rVV10 without spin, then relaxed each glass's atoms at 0 K. Springs hindered gas molecules from forming while it was hot. The density is an input. So fast a quench leaves far more dangling bonds than a real film has, and the composition may really crystallise or unmix.", "cell": "Number 4 of 4. One cell's values scatter about the glass's.", "atoms_in_the_cell": {"C": 81, "Si": 19}, "structure": {"method": "A learned potential's quench, last relaxed in r²SCAN+rVV10 by our DFT code.", "cubic_cell_side_angstrom": 10.534, "positions_angstrom": {"C": [[6.98, 9.42, 7.35], [0.79, 1.01, 8.68], [2.09, 2.95, 4.47], [5.56, 7.79, 2.98], [7.99, 6.45, 7.75], [5.02, 8.37, 4.24], [5.13, 4.62, 8.33], [2.72, 3.72, 1.45], [4.36, 5.75, 7.94], [2.3, 4.28, 5.03], [1.48, 3.2, 1.98], [3.76, 3.32, 6.75], [3.45, 5.68, 6.8], [4.54, 2.24, 0.8], [0.03, 1.35, 1.89], [6.39, 2.67, 2.47], [0.74, 1.35, 3.13], [4.98, 4.57, 1.47], [2.34, 6.91, 2.76], [4.21, 8.2, 8.5], [6.86, 6.01, 9.85], [9.7, 4.37, 3.49], [8.5, 7.28, 6.8], [8.9, 0.05, 8.11], [9.38, 9.17, 0.89], [10.38, 4.84, 4.67], [0.21, 7.24, 5.77], [5.65, 5.8, 1.5], [4.44, 8.51, 7.06], [9.44, 5.18, 5.69], [8.23, 8.8, 6.7], [7.7, 3.34, 2.5], [1.22, 5.19, 5.01], [1.1, 0.08, 6.43], [2.22, 1.93, 5.41], [9.56, 6.58, 6.07], [8.17, 3.16, 5.03], [6.98, 7.95, 2.61], [4.2, 6.89, 8.88], [5.68, 9.02, 6.61], [2.51, 7.94, 3.68], [0.53, 2.44, 1.2], [3.04, 2.08, 6.54], [1.52, 0.71, 5.27], [3.26, 4.46, 6.09], [3.26, 2.72, 0.52], [8.13, 3.76, 1.21], [0.01, 9.65, 6.43], [7.67, 6.86, 9.08], [2.66, 2.17, 9.9], [0.38, 8.63, 5.59], [1.78, 0.37, 7.66], [9.81, 0.91, 8.84], [3.48, 8.03, 6.07], [1.43, 2.63, 3.28], [3.61, 4.76, 1.81], [9.35, 9.66, 7.17], [9.29, 4.53, 1.07], [2.65, 6.79, 6.32], [5.93, 8.9, 5.21], [1.32, 2.01, 9.57], [10.04, 4.9, 2.22], [5.53, 3.2, 1.29], [8.51, 3.59, 3.66], [8.45, 7.87, 9.67], [1.42, 6.44, 5.68], [6.67, 6.38, 0.68], [3.48, 6.21, 2.19], [8.47, 4.13, 6.03], [4.9, 6.73, 2.3], [3.05, 1.12, 7.51], [7.41, 10.47, 8.18], [8.07, 8.44, 3.37], [6.42, 4.69, 9.18], [0.15, 2.55, 10.32], [4.57, 3.39, 7.88], [8.24, 8.24, 0.46], [7.29, 7.53, 1.24], [0.97, 0.34, 4.02], [9.52, 1.6, 10.03], [3.68, 8.16, 4.64]], "Si": [[6.85, 3.25, 10.39], [9.13, 0.53, 1.06], [5.21, 0.4, 0.6], [6.38, 1.1, 9.27], [0.97, 9.03, 3.91], [0.94, 6.39, 10.21], [4.15, 1.79, 8.79], [10.03, 4.44, 9.86], [7.67, 9.38, 4.89], [8.14, 4.6, 7.91], [10.24, 8.4, 9.84], [9.76, 8.34, 2.55], [6.94, 0.73, 2.26], [1.53, 9.77, 9.19], [0.57, 6.46, 1.98], [3.67, 9.25, 10.09], [3.23, 6.97, 0.03], [7.39, 1.39, 4.95], [5.41, 1.7, 3.82]]}}, "density": {"method": "It's an input.", "g_per_cm3": 2.14}, "pressure": {"method": "The static pressure at that density, in r²SCAN+rVV10 by our DFT code.", "known_error": "It was within 1.5 GPa of VASP's in 19 films. It depends on the quench, and isn't a prediction of a deposited film's stress.", "gpa": -3.5}, "thermal_conductivity": {"method": "Calculated by the harmonic theory of Allen and Feldman, in r²SCAN+rVV10 without spin, by our plane-wave PAW DFT code. That relaxed the cell's atoms again at its volume, to 0.003 eV/Å, and found its force constants by perturbation theory, at 500 eV and the k-point (¼, ¼, ¼). They were interpolated to 4×4×4 wavevectors. The long-ranged forces of the Born charges are left out in this cell, where the filled and empty levels at that k-point, which may be a defect's, lie within 0.5 eV, and the levels there are smeared by 0.05 eV. A mode's diffusivity sums its couplings to the others by the heat flux, and we gave that sum's delta function a Gaussian's standard deviation of 2.2 meV, which is four spacings of the lower half of the modes. The modes have Bose–Einstein statistics, and the structure is frozen at every temperature. Anharmonicity, the long free paths of sound waves, any electrons' heat and a film's interfaces are left out.", "known_error": "It failed its check, and can read far too low. For 17 films of silicon nitride, silicon and carbon at room temperature, it gave a median 0.7 of the measured value, and 0.4 to 1.0 for eight in ten. It told them apart no better than one constant does. Hydrogenated silicon came out at a third of the measured value, and a bulk diamond-like carbon at under a tenth. Three carbon films read 0.8 to 1.5 at room temperature, and 0.4 to 0.9 at 100 K.", "cautions": ["Some of these results are doubtful; see the notes after them."], "at_300_k_w_per_m_k": 1.11, "along_x_y_and_z_at_300_k_w_per_m_k": [1.14, 1.04, 1.13], "by_temperature_w_per_m_k": {"100 K": 0.374, "150 K": 0.611, "200 K": 0.813, "250 K": 0.977, "300 K": 1.11, "400 K": 1.29, "500 K": 1.4, "600 K": 1.48}, "notes_on_the_results": {"cautions": ["In this cell, halving or doubling the Gaussian changes the value at 100 K by 13%."]}}, "notes_on_the_results": {"remarks": ["2 of the 6 melts ended with crystallites or stacked layers, and are left out."]}, "run_times": ["r²SCAN+rVV10 relaxation, perturbation theory and Allen–Feldman sums in our DFT code (100 atoms): 434 s on 16 vCPUs (AMD EPYC)."]}